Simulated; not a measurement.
{"formula": "RaFeO3", "space_group": "R3m", "property": "refractive index and optical absorption", "method": {"name": "r²SCAN+U by independent particles, moved to HSE06's gap, without excitons, local fields, phonons or spin–orbit coupling", "program": "dft", "known_error": "We have no test on magnets, and in our tests on 54 other crystals with direct gaps over 1.2 eV, it missed the refractive index measured below the gap by 3% on average."}, "notes": ["In a magnet one shift for all transitions is crude, and those within an ion's own shell, which colour many such crystals, are missing.", "The onsets share the error of HSE06's gap. In our tests on 44 magnetic insulators of 3d metals, HSE06 missed the measured gap, mostly an edge of absorption, by 0.7 eV on average, and was usually too wide.", "The remaining notes are on the crystal's structure and ground state.", "Nearly all the compounds of Ra from which the hull is built are copies of like elements' compounds, so a missing competing phase is likelier than usual.", "In our tests on oxides, the gap in r²SCAN with a U missed measured ones by 0.5 eV on average, and was about as often too wide as too narrow.", "r²SCAN+U can choose the wrong magnetic order, or give one to a crystal that really has none."], "caution": "Some of these results are doubtful; see the notes after them.", "values": {"refractive_index_at_long_wavelengths": 2.48, "electronic_permittivity": 6.16, "refractive_index_at_589_nm": 2.99, "refractive_index_at_589_nm_by_polarisation": {"across c": 2.98, "along c": 3.0}, "birefringence_at_long_wavelengths": 0.107, "birefringence_at_589_nm": 0.022, "abbe_number": null, "onset_of_direct_absorption_at_1_per_μm_eV": 2.05, "onset_above_band_gap_eV": 0.05, "onset_of_direct_absorption_at_10_per_μm_eV": 2.26, "direct_absorption_at_589_nm_per_μm": 3.4, "efficiency_of_an_ideal_solar_cell_0.5_μm_thick_by_direct_absorption_percent": 20.8}, "structure": {"cell": {"a": 5.825, "c": 28.296}, "sites": [["Ra", "3a", 0, 0, 0], ["Ra", "3a", 0, 0, 0.1613], ["Ra", "3a", 0, 0, 0.4157], ["Ra", "3a", 0, 0, 0.5744], ["Fe", "3a", 0, 0, 0.2923], ["Fe", "3a", 0, 0, 0.693], ["Fe", "3a", 0, 0, 0.7866], ["Fe", "3a", 0, 0, 0.8787], ["O", "9b", 0.1642, 0.8358, 0.3274], ["O", "9b", 0.1917, 0.8083, 0.4978], ["O", "9b", 0.1456, 0.8544, 0.749], ["O", "9b", 0.156, 0.844, 0.9118]], "relaxed_in": "r²SCAN+U (U = 2.5 eV on Fe)", "starting_structure": "a guess, made by putting other elements into another crystal's structure, with its cell estimated from like compounds, by learned potentials and a fit to DFT's volumes"}, "ground_state": {"method": "r²SCAN+U", "program": "dft", "energy_above_hull_meV_per_atom": 0, "magnetic_order": "antiferromagnetic"}, "notes_on_the_results": {"notes": ["Every transition is moved up by 0.93 eV, which makes the least direct gap 2.05 eV, as in HSE06. The band gap in HSE06 is 2.00 eV, and without phonons nothing is absorbed between the two.", "The transition across r²SCAN+U's least direct gap is weak: its Kane energy 2|p|²/m is 0.02 eV, as a mean over polarisations (0.04 across c and 0.00 along c). No transition at that point up to 3.0 eV higher has a mean Kane energy of 1 eV.", "The polarisations' onsets lie close together: their spread, from where one reaches 1 per μm to where all do, is 0.02 eV.", "Up to 9 eV, the mean ε₂, smoothed by 0.1 eV, has peaks of 1.8 at 2.3 eV, 7.4 at 3.9 eV, 4.7 at 5.4 eV and 3.0 at 6.9 eV.", "Light of 589 nm lies above the direct gap, so the index there is the real part of a complex one, which we haven't tested and which can change fast with the wavelength. The mean index rises by 0.2342 from 656 to 486 nm, for an Abbe number of 8.5, which doesn't count, since the crystal absorbs at or near those wavelengths.", "Sunlight (AM1.5G) offers 14.6 mA/cm² above the band gap of 2.00 eV, of which a film 500 nm thick on a mirror, with no reflection at its front, absorbs 13.3 by direct transitions. With only the radiative loss of a perfect absorber with that gap, a film's efficiency would be 20.8%.", "The remaining notes are on the crystal's structure and ground state.", "The crystal's relaxation moved far from the starting structure."]}, "run_times": {"this_property": ["HSE06 single point with band energies (40 atoms, 16 k-points, bands at 3 k-points, spin-polarised): 2.9 min on 32 vCPUs (Intel Xeon).", "r²SCAN+U single point with independent-particle optics, 2 runs (40 atoms, 98 k-points, spin-polarised): 2.5 min (1 k-point for the optics, 131 empty bands) and 99 min (199 empty bands, k·p interpolation between the k-points) on 16 vCPUs (Intel Xeon).", "Together these used 29 vCPU-hours."]}}